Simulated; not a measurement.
{"material": "anatase TiO₂ with 1 B for Ti and 1 F for O in 16 formula units, in the lowest arrangement found, stress-free", "wanted": "its permittivity, soft modes and gap, as a capacitor's dielectric", "series": ["anatase TiO₂ with 1 M for Ti and 1 F for O in 16 formula units, in the lowest arrangement found, stress-free: M changes", "anatase TiO₂ with n times 1 B for Ti and 1 F for O, in the lowest arrangement found, stress-free: the share changes", "anatase TiO₂ with 1 B for Ti in 16 formula units, made neutral, in the lowest arrangement found, stress-free: what makes it neutral changes"], "method": "Plane-wave PAW DFT in VASP 6.6.1 (a patched build, r10), at 0 K and without spin, in a neutral periodic cell, Ti₁₅BO₃₁F. It has a cutoff of 600 eV, mostly the GW potentials, a correction for Pulay stress, and 4 k-points, moved a quarter of a step off Γ. The learned potential PET-MAD relaxed all 9 distinct arrangements of the added and missing atoms. It then searched for distortions from 196 shaken starts, and PBEsol relaxed its lowest 3 minima and went on from the lowest. The arrangements had two searches, of which the second and longer favoured symmetric ones, and replaced the first only if PBEsol put it 3 meV per formula unit lower. Each functional relaxed the atoms and the lattice itself, and went on downhill wherever a vibration at Γ was unstable, alone or with a strain, whose stiffness was taken from the learned potential. So only distortions with this cell's period were tried. Force constants are by central differences: along all 141 directions in PBEsol, and along the soft and polar ones (27 in r²SCAN+rVV10 and 31 in the LDA) in the others, with PBEsol's between the rest. Optical permittivities and Born charges are by perturbation theory, which VASP doesn't have for meta-GGAs. So each permittivity that is labelled r²SCAN+rVV10 has that functional's structure and forces, but PBEsol's optical part and Born charges on that structure. For fields of 1 MV/cm, the atoms are relaxed at fixed strain under the field's forces on their zero-field Born charges, with the symmetry that the field leaves. Gaps are on a finer mesh through Γ. A hybrid's is for the r²SCAN+rVV10 structure, as PBEsol's gap there plus the hybrid's change from it on a coarse mesh. The dielectric-dependent hybrid is PBE0 with its share of exact exchange set to 1 over PBEsol's mean optical permittivity there.", "definitions": "Permittivities are relative and at fixed strain, for one domain with classical ions at 0 K, and have no part from moving walls, hopping defects or carriers. a, b and c are the conventional axes of the ideal anatase structure, as this cell deforms them. Where it shears them, values along a, b and c are along the three perpendicular directions that lie nearest to them. A mean is a third of the trace. A numerical range is for every force constant being 0.1 eV/Å² stiffer or softer, and a permittivity is given as over a value where a direction that carries a dipole is too flat to resolve. The permittivity between two fields is the change in electric displacement over the change in field, each applied to the relaxed cell. An axis's soft mode is the lowest transverse vibration that gives at least a tenth of the ions' permittivity along it, or else the one that gives most. Where several give about a tenth, a slight change in the forces can change which that is. A negative frequency is an imaginary one. A polar distortion is one that allows a polarisation which the ions on their ideal sites wouldn't, and may be only a dopant's off-centring. Shifts are from the nearest ideal sites, less the anions' mean shift. Their polarisation has no part from the electrons, and includes that of the atoms that move around a dopant or vacancy, which isn't ferroelectricity. Space groups hold within 0.012 Å, and coordinations are Hoppe's effective ones. A cell's framework is the bonds of the cations on Ti's sites, up to 1.3 times each one's mean length. The cell counts as its phase while it keeps most of the ideal framework's bonds, gains few others, and keeps roughly its shape, so it may be tilted, distorted, or rebuilt around a dopant.", "known_errors": ["Against measurements, where the first method is judged by marks that were set beforehand. In these checks alone, a cell with any polar distortion counts as having a 1/ε of 0, since none of the measured crystals is ferroelectric.", "1/ε of rutile, anatase, SnO₂ and GeO₂ at room temperature, in r²SCAN+rVV10, PBEsol and the LDA: 7 values are off by a mean 27%, 31% and 21%, or with signs −23%, −31% and −19% (mark 20%). That misses.", "1/ε of rutile, titanates and BaZrO₃ under 50 K, in r²SCAN+rVV10, PBEsol and the LDA: 6 values are off by a mean 32%, 49% and 31%, or with signs −27%, −49% and −2.7% (mark 20%). That misses.", "1/ε between undoped oxides or their axes, in r²SCAN+rVV10, PBEsol and the LDA: 20 changes are off by 23%, 24% and 26% of their mean size (mark 50%); the sign is right in 20, 20 and 20 of 20 (mark 80%). That passes. Scored again afterwards, with each polar cell's own permittivity: 20 changes are off by 24%, 26% and 26% of their mean size; the sign is right in 20, 19 and 20 of 20.", "1/ε with doping or alloying, in rutile, perovskites and MgO, where Al in rutile has only a sign, in r²SCAN+rVV10, PBEsol and the LDA: 7 changes are off by 132%, 122% and 136% of their mean size (mark 50%); the sign is right in 8, 5 and 7 of 10 (mark 80%). That misses. Scored again afterwards, with each polar cell's own permittivity: 7 changes are off by 62%, 72% and 63% of their mean size; the sign is right in 8, 6 and 7 of 10.", "SrTiO₃'s permittivity between ±1 MV/cm at room temperature, from a fit that is probably extrapolated, and which of two directions in rutile a field lowers more, in r²SCAN+rVV10, PBEsol and the LDA: 1 value is off by 39%, 54% and 17%, or with signs 39%, 54% and 17% (mark 30%); the sign is right in 1, 1 and 1 of 1 (mark 100%). That misses.", "Undoped oxides' soft modes at room temperature, in r²SCAN+rVV10, PBEsol and the LDA: 11 values are off by a mean 17%, 27% and 15%, or with signs −14%, −27% and −9% (mark 15%). That misses.", "Undoped oxides' lattice constants at room temperature, in r²SCAN+rVV10, PBEsol and the LDA: 12 values are off by a mean 0.2%, 0.3% and 1.2%, or with signs −0.2%, −0.3% and −1.2% (mark 0.5%). That passes.", "Undoped oxides' optical permittivity, which for the first method is PBEsol's on its structure, in r²SCAN+rVV10, PBEsol and the LDA: 7 values are off by a mean 15%, 16% and 15%, or with signs 15%, 16% and 15% (mark 10%). That misses.", "Undoped oxides' gaps, mostly optical ones, in HSE06, the dielectric-dependent hybrid, r²SCAN+rVV10, PBEsol and the LDA: 18 values are off by a mean 8%, 6%, 29%, 42% and 40%, or with signs −2.6%, 3.0%, −29%, −42% and −40% (mark 10%); 11 changes are off by 38%, 20%, 38%, 48% and 43% of their mean size (mark 50%); the sign is right in 10, 11, 10, 9 and 10 of 11 (mark 80%). That passes.", "A ferroelectric cell's permittivity is that of one frozen domain. So a dopant or strain that makes it more polar can lower it here, and yet raise it at room temperature, by bringing the Curie point nearer. No such permittivity has a check against measurements.", "A finer k-mesh moved a soft mode's force constant by up to 0.1 eV/Å² in rutile, anatase and SrTiO₃, which is about 3% of a permittivity of 100, and 30% of one of 1,000. Equivalent axes can differ by as much. Four cases were repeated whole on finer meshes, which moved their gaps by under 1%.", "In the first 63 repeats in Quantum ESPRESSO, with other potentials, PBEsol's 1/ε differed by a median 3%. Soft crystals differed more: KTaO₃'s permittivity was about 330 here and 2,500 there, and BaO's 109 and 75.", "A doped cell is one arrangement, and not an average over them. So the arrangement, and the cell's shape, can decide the sign of a change, and of a trend with the share.", "The learned potential slightly favours polar forms. Of the first 135 cells that were searched again from another seed, two ended lower, by 1 and 4 meV per formula unit. "], "doubts": ["Some of these results are doubtful; see the notes after them."], "static_permittivity_along_a_b_c": {"r²SCAN+rVV10": [47.8, 54.1, 25.9], "PBEsol": [52.7, 59.5, 27.4], "LDA": [44.0, 48.7, 25.4]}, "mean_static_permittivity": {"r²SCAN+rVV10": 42.6, "PBEsol": 46.6, "LDA": 39.4}, "optical_permittivity_along_a_b_c": {"PBEsol on the r²SCAN+rVV10 structure": [6.22, 6.43, 6.0], "PBEsol": [6.21, 6.41, 5.99], "LDA": [6.26, 6.46, 6.01]}, "along b (the most polarisable axis in PBEsol)": {"static_permittivity's_numerical_range": {"r²SCAN+rVV10": [53.1, 55.2], "PBEsol": [58.3, 60.9], "LDA": [47.9, 49.6]}, "permittivity_between_fields_of_±1_MV_per_cm": {"r²SCAN+rVV10": 53.6, "PBEsol": 58.7, "LDA": 48.4}, "polarisation_gained_in_each_field_uC_per_cm2": {"r²SCAN+rVV10": [4.58, 4.73], "PBEsol": [5.01, 5.22], "LDA": [4.17, 4.24]}, "energy_stored_in_each_field_J_per_cm3": {"r²SCAN+rVV10": [2.27, 2.35], "PBEsol": [2.47, 2.6], "LDA": [2.07, 2.12]}}, "soft_mode_along_a_b_c_per_cm": {"r²SCAN+rVV10": [260, 264, 335], "PBEsol": [240, 251, 304], "LDA": [255, 259, 341]}, "its_share_of_the_ions'_permittivity": {"r²SCAN+rVV10": [0.27, 0.26, 0.3], "PBEsol": [0.16, 0.18, 0.11], "LDA": [0.35, 0.26, 0.2]}, "the_cell's_lowest_and_highest_optical_vibration_per_cm": {"PBEsol": [70, 1277]}, "gap_eV": {"r²SCAN+rVV10": 2.59, "PBEsol": 2.2, "LDA": 2.16, "HSE06": 3.75, "dielectric-dependent hybrid": 3.66}, "dielectric-dependent_hybrid's_share_of_exact_exchange": 0.161, "space_group": {"r²SCAN+rVV10": "P1, with a polar distortion", "PBEsol": "P1, with a polar distortion", "LDA": "P1, with a polar distortion"}, "a_b_c_A": {"r²SCAN+rVV10": [3.787, 3.78, 9.45], "PBEsol": [3.784, 3.777, 9.477], "LDA": [3.754, 3.747, 9.383]}, "angles_deg": {"r²SCAN+rVV10": [89.9, 90.9, 90.3], "PBEsol": [89.9, 91.0, 90.3], "LDA": [89.9, 90.9, 90.3]}, "volume_per_formula_unit_A3": {"r²SCAN+rVV10": 33.81, "PBEsol": 33.86, "LDA": 32.99}, "mean_polar_shift_of_Ti_along_a_b_c_A": {"r²SCAN+rVV10": [-0.005, -0.006, -0.017], "PBEsol": [-0.006, -0.006, -0.017], "LDA": [-0.005, -0.006, -0.018]}, "polarisation_of_the_ions'_shifts_by_formal_charges_uC_per_cm2": {"r²SCAN+rVV10": 11.2, "PBEsol": 11.0, "LDA": 11.4}, "what_explains_them_in_r²SCAN+rVV10": {"by_element": {"Ti": {"mean_bond_A": 1.94, "shortest_bond_A": 1.797, "coordination": 5.8, "largest_shift_A": 0.15, "mean_PBEsol_born_charge_along_a_b_c_e": [6.16, 6.29, 5.65]}, "B": {"mean_bond_A": 1.379, "shortest_bond_A": 1.366, "coordination": 3.0, "largest_shift_A": 1.11, "mean_PBEsol_born_charge_along_a_b_c_e": [2.34, 2.99, 3.0]}, "O": {"largest_shift_A": 0.43, "mean_PBEsol_born_charge_along_a_b_c_e": [-2.93, -3.11, -2.8]}, "F": {"largest_shift_A": 0.31, "mean_PBEsol_born_charge_along_a_b_c_e": [-3.97, -0.86, -0.75]}}, "framework's_bonds": {"ideal": 96, "lost": 3, "new": 0}, "valence_edge": {"over_the_mean_potential_at_the_oxygen_cores_eV": 122.34, "elements'_shares": {"O": 0.96}}, "conduction_edge": {"over_the_mean_potential_at_the_oxygen_cores_eV": 124.93, "elements'_shares": {"Ti": 0.97}}}, "changes": {"from": "anatase TiO₂, stress-free", "1000 over the mean static permittivity": {"r²SCAN+rVV10": 2.5, "PBEsol": 2.2, "LDA": 3.0, "methods_agree_on_the_sign": "yes"}, "the permittivity between fields of ±1 MV/cm along the most polarisable axis": {"r²SCAN+rVV10": -3.7, "PBEsol": -3.9, "LDA": -4.7, "methods_agree_on_the_sign": "yes"}, "the gap, in eV": {"r²SCAN+rVV10": 0.04, "PBEsol": 0.06, "LDA": 0.05, "HSE06": 0.06, "dielectric-dependent hybrid": 0.16, "methods_agree_on_the_sign": "yes"}}, "r²SCAN+rVV10_structure": {"cell_A": [[7.573, -0.02, -0.058], [-0.02, 7.56, 0.007], [-0.073, 0.008, 9.449]], "fractional_positions": {"Ti": "0.0016 0.0026 0.9986; 0.2509 0.2521 0.5022; 0.9963 0.2502 0.2514; 0.2520 0.9992 0.7521; 0.9987 0.4990 0.9992; 0.2340 0.7554 0.4900; 0.0025 0.7507 0.2456; 0.2446 0.5087 0.7452; 0.5006 0.9986 0.0174; 0.7500 0.2504 0.4984; 0.4944 0.2489 0.2527; 0.7424 0.0027 0.7546; 0.4954 0.4942 0.9913; 0.7472 0.7542 0.5016; 0.7503 0.4992 0.7479", "B": "0.5995 0.6734 0.1963", "O": "0.9920 0.0015 0.2095; 0.2553 0.2518 0.7095; 0.9990 0.2461 0.4609; 0.2554 0.9849 0.9633; 0.2509 0.0007 0.5396; 0.0168 0.2514 0.0415; 0.2459 0.2654 0.2922; 0.9993 0.0081 0.7941; 0.9847 0.5005 0.2069; 0.2340 0.7533 0.7095; 0.9851 0.7592 0.4578; 0.2519 0.5187 0.9597; 0.2403 0.5050 0.5400; 0.9915 0.7511 0.0390; 0.2338 0.7469 0.2966; 0.9993 0.4935 0.7896; 0.4910 0.0173 0.2102; 0.7425 0.2501 0.7082; 0.4978 0.2560 0.4604; 0.7497 0.0136 0.9613; 0.7387 0.0000 0.5401; 0.4910 0.2564 0.0371; 0.7483 0.2491 0.2925; 0.4988 0.9895 0.7935; 0.5245 0.5086 0.2085; 0.7567 0.7512 0.7077; 0.7524 0.4889 0.9547; 0.7494 0.5015 0.5394; 0.5486 0.7444 0.0649; 0.7250 0.7403 0.2871; 0.4980 0.5109 0.7883", "F": "0.4920 0.7447 0.4918"}}, "notes_on_the_results": {"doubts": ["In r²SCAN+rVV10, PBEsol and the LDA the cell is polar, so its permittivity may be a frozen ferroelectric's, and far from that at room temperature."]}, "run_times": ["a search with the learned potential PET-MAD (48 atoms): 186 s on 16 vCPUs (Intel Xeon).", "a search with the learned potential PET-MAD (48 atoms): 292 s on 32 vCPUs (AMD EPYC).", "PBEsol relaxation in VASP, 4 runs (48 atoms): 212 to 359 s each on 32 vCPUs (AMD EPYC, Intel Xeon).", "PBEsol forces on displaced atoms in VASP, 11 runs (48 atoms): 1,700 to 2,574 s each on 32 vCPUs (AMD EPYC, Intel Xeon).", "r²SCAN+rVV10 relaxation in VASP (48 atoms): 1,419 s on 32 vCPUs (AMD EPYC).", "PBEsol permittivity and Born charges by perturbation theory in VASP, 2 runs (48 atoms): 1,252 to 1,677 s each on 32 vCPUs (AMD EPYC).", "r²SCAN+rVV10 forces on displaced atoms in VASP, 8 runs (48 atoms): 1,019 to 2,135 s each on 32 vCPUs (AMD EPYC, Intel Xeon).", "r²SCAN+rVV10 relaxation under constant forces in VASP, 2 runs (48 atoms): 919 to 1,470 s each on 32 vCPUs (AMD EPYC, Intel Xeon).", "r²SCAN+rVV10 levels on a fine mesh in VASP (48 atoms): 1,039 s on 32 vCPUs (Intel Xeon).", "PBEsol relaxation under constant forces in VASP, 2 runs (48 atoms): 379 to 394 s each on 32 vCPUs (AMD EPYC).", "PBEsol levels on a fine mesh in VASP, 2 runs (48 atoms): 662 to 917 s each on 32 vCPUs (AMD EPYC, Intel Xeon).", "LDA relaxation in VASP (48 atoms): 358 s on 32 vCPUs (AMD EPYC).", "LDA forces on displaced atoms in VASP, 8 runs (48 atoms): 173 to 1,584 s each on 32 vCPUs (AMD EPYC, Intel Xeon).", "LDA permittivity and Born charges by perturbation theory in VASP (48 atoms): 1,983 s on 32 vCPUs (Intel Xeon).", "LDA relaxation under constant forces in VASP, 2 runs (48 atoms): 300 to 354 s each on 32 vCPUs (AMD EPYC).", "LDA levels on a fine mesh in VASP (48 atoms): 1,580 s on 32 vCPUs (Intel Xeon).", "HSE06 single point in VASP (48 atoms): 1,303 s on 32 vCPUs (Intel Xeon).", "dielectric-dependent hybrid single point in VASP (48 atoms): 1,021 s on 32 vCPUs (AMD EPYC)."]}